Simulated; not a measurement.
{"formula": "CaNi2In2", "space_group": "C2/m", "property": "orbital make-up of the electronic states", "method": {"name": "r²SCAN, with Löwdin's projections of the states", "program": "our DFT code", "known_error": "In our tests on 61 crystals, our DFT code and VASP agreed within 0.05 eV on a centre and 1 point on a share nine times in ten, but another choice of orbitals often changes a share by 10 to 60% of itself, and typically moves a centre by 0.1 eV, or by 0.3 for an early metal's d and 0.7 for a metal's p."}, "notes": ["Our DFT code projects the states on free atoms' orbitals, made orthogonal by Löwdin's method, and our own script averages over energy, so counts and shares are approximate.", "A shell's centre is the mean energy of the middle 80% of its filled states, over all its element's atoms, and its marks are the means around their 10% and 90% points. Its count includes its share of the bonds, so a formally empty shell has one too.", "Energies are from the Fermi level, and states are counted down to −12 eV, or −17 for In 5s and In 5p. A shell may have gaps between its marks, so its centre is a mean and needn't be a level. Weight in a distant band can pull a mark far out, and the centre too.", "Densities of states are of both spins, and are converged to about 5%, except beside narrow peaks and in dips. Those at the Fermi level are averaged over about 0.1 eV, so beside a steep edge they take in its tail.", "The rest of the states lies in shells that aren't named, such as most elements' outer s, or in no orbital, as between the atoms. Most metals' empty p shells aren't projected on, so their neighbours' counts and shares take in part of that weight.", "The empty d shell of Ca is projected on for the shares, and not for the counts.", "The d shell of Ca is wide enough to take in part of the neighbours' states, so its weight at the Fermi level can be too high.", "These states are calculated without spin–orbit coupling, which would split In 5p."], "values": {"filled_shells": {"Ni 3d": {"electrons_per_atom": 9.0, "centre_eV": -1.69, "lower_mark_eV": -2.8, "upper_mark_eV": -0.7}, "In 5s": {"electrons_per_atom": 1.3, "centre_eV": -5.87, "lower_mark_eV": -8.3, "upper_mark_eV": -2.1}, "In 5p": {"electrons_per_atom": 2.4, "centre_eV": -2.89, "lower_mark_eV": -6.4, "upper_mark_eV": -0.6}}, "states_at_the_fermi_level_per_eV_per_atom": 0.58, "mean_states_per_eV_per_atom_in_ranges_from_the_fermi_level": {"−1.5 to 0 eV": 1.26, "−0.3 to 0 eV": 0.58, "0 to 0.3 eV": 0.59, "0 to 1.5 eV": 0.5}, "shares_at_the_fermi_level_percent": {"Ni 3d": 48, "In 5p": 30, "Ca 3d": 9, "In 5s": 6, "the rest": 9}, "states_at_the_fermi_level_per_eV_per_atom_of_its_element": {"Ca 3d": 0.25, "Ni 3d": 0.69, "In 5s": 0.081, "In 5p": 0.43}}, "structure": {"cell": {"a": 10.238, "b": 4.035, "c": 4.997, "beta": 103.76}, "sites": [["Ca", "2a", 0, 0, 0], ["Ni", "4i", 0.2652, 0, 0.8824], ["In", "4i", 0.3481, 0, 0.4208]], "relaxed_in": "r²SCAN", "starting_structure": "a calculated one from the Alexandria database"}, "ground_state": {"method": "r²SCAN", "program": "our DFT code", "energy_above_hull_meV_per_atom": 64, "magnetic_order": "none"}, "notes_on_the_results": {"notes": ["Within 1.5 eV of the Fermi level the density of states, per eV and atom and averaged over about 0.1 eV, is highest (2.13) at −1.40 eV. It stays above half of that from −2.78 to −0.68 eV, which reaches beyond those 1.5 eV. Within 1.5 eV of the Fermi level it is lowest (0.40) at the upper end of that range."]}, "run_times": {"this_property": ["Our DFT code, r²SCAN single point with density of states, 2 runs (5 atoms, 800 k-points, 4,536-point k-mesh for the density of states): 33 to 34 s each on 16 vCPUs (AMD EPYC).", "Of these, the runs added for the analysis of the shells (methods run: r²SCAN) used 8.8 vCPU-minutes.", "Of these, the runs added for the analysis of the Fermi level (methods run: r²SCAN) used 9.1 vCPU-minutes.", "A calculation may also rest on runs that weren't added for it."]}}